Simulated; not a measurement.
{"formula": "Ti5Ga2Al", "space_group": "I4/mmm", "property": "plasma frequency and Fermi velocity", "method": {"name": "r²SCAN", "program": "The DFT code and BoltzTraP2 26.3.1", "known_error": "In our tests on 28 metals, its plasma frequencies missed the measured ones by 13% in the median and were mostly too high, most of all in the magnets Fe and FeSn, at 1.7 and 2.6 times the measured."}, "notes": ["BoltzTraP2 interpolated the bands from 351 irreducible k-points. The sums over the Fermi surface are at 300 K, without spin–orbit coupling. The plasma frequency is Drude's, unscreened. All electrons are taken to have one mean free path λ, which isn't calculated. Correlations that make electrons heavier are left out."], "values": {"plasma_frequency_eV": 3.09, "rms_fermi_velocity_1e5_m_per_s": 2.3, "resistivity_times_mean_free_path_1e-16_ohm_m2": 13.0, "lowest_plasma_frequency_eV": 2.07, "highest_plasma_frequency_eV": 3.5, "resistivity_times_mean_free_path_along_best_axis_1e-16_ohm_m2": 10.5, "resistivity_times_mean_free_path_along_worst_axis_1e-16_ohm_m2": 25.5}, "structure": {"cell": {"a": 4.005, "c": 16.011}, "sites": [["Ti", "2a", 0, 0, 0], ["Ti", "8g", 0, 0.5, 0.1289], ["Ga", "4e", 0, 0, 0.2496], ["Al", "2b", 0, 0, 0.5]], "relaxed_in": "r²SCAN", "starting_structure": "a calculated one from the Alexandria database"}, "ground_state": {"method": "r²SCAN", "program": "dft", "energy_above_hull_meV_per_atom": 64, "magnetic_order": "none"}, "notes_on_the_results": {"notes": ["The plasma frequency is 3.50 eV in the ab plane and 2.07 along c, with a root mean square of 3.09. On their own k-mesh, these sums have 1.11 states per eV and atom at the Fermi level.", "The resistivity times λ is 10.5 × 10⁻¹⁶ Ω m² in the ab plane and 25.5 along c, with a harmonic mean of 13.0."]}, "run_times": {"this_property": ["r²SCAN single point with band energies, 2 runs (8 atoms, 400 k-points): 14 s (bands at 60 k-points) and 25 s (bands at 157 k-points) on 4 vCPUs (AMD EPYC).", "r²SCAN single point with band energies, 3 runs (8 atoms, 400 k-points): from 10 s (bands at 351 k-points) to 12 s (bands at 320 k-points) on 16 vCPUs (AMD EPYC), summing to 33 s.", "BoltzTraP2, band interpolation and Boltzmann transport, 3 runs (8 atoms, 6 bands): from 3 s (60 irreducible k-points) to 3 s (351 irreducible k-points) on 4 vCPUs (Intel Xeon), summing to 9 s.", "Together these used 12 vCPU-minutes."]}}